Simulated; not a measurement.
{"subject": "A step of wet etching: the Si–Si bond of SiF₃–SiH₃, attacked in water by H₂O₂, as an oxidant, with 3 further water molecules", "context": "The cluster is a free molecule that stands for one site of silicon, with no lattice to hold it. The etchant is met in peroxide baths. Clusters and etchants are crossed systematically, so this needn't be a workable etch, and one step's rate isn't a film's etch rate.", "cluster_smiles": "F[Si:1](F)(F)[SiH3:2]", "etchant_smiles": "[OH:3][OH:4]", "numbered_atoms": "1 is the centre, 2 leaves it, and 3 or an atom like it attacks, and parts from 4. Protons on N, O, S and halogens are free to move, so the names are of the starting forms.", "total_charge": 0, "method": {"search": "A learned potential (OrbMol-v2), with a correction for the solvent that we fitted to DFT, searched at random for the complexes, intermediates and saddles, with protons passing directly or by way of the other molecules. It kept only paths on which the named etchant breaks the named bond, though a water may bind the centre too, and which leave the cluster's other bonds whole. So an attack by another of the molecules, on another bond or on a capping group may be faster. Most of that search ran on a quicker network that we taught to copy the potential, which then refined the lowest. All structures are closed shells, so no path by way of radicals, or of the solid's own electrons and holes, was searched.", "structures_and_vibrations": "B3LYP-D4 in PySCF, in a C-PCM continuum of water with SMD's radii (but at least 2 Å for metals), then converged the lowest candidates, followed each saddle downhill to both its ends by relaxations in short steps, and gave the vibrations, by differences of its forces. Its basis is def2-SVP on H to F, and def2-TZVP on heavier atoms without the main groups' f functions, with diffuse functions on N, chalcogens and halogens. Every structure, vibration and energy here is from DFT or beyond. ", "energies": "Final energies are single points by PySCF, in the def2-TZVPD basis with density fitting, in SMD's continuum of water at 25 °C, with SMD18's radii for Br and I and at least 2 Å for each metal. Elements past Kr have def2's scalar-relativistic core potentials, and there is no other relativity, no spin–orbit coupling and no counterpoise correction. The second continuum is C-PCM, with 1.2 times the van der Waals radii (1.32 Å for H, and at least 2.4 Å for metals) and no surface tensions. The values in a vacuum are on the same structures. There most ions with two or more negative charges don't bind their last electrons, which only the basis holds in. CCSD(T) is a composite estimate of its basis limit in a vacuum, with ωB97M-V's solvation energy added: Hartree–Fock in quadruple zeta, MP2's correlation extrapolated from triple and quadruple zeta (both by PySCF), and Psi4's DLPNO-CCSD(T) less its local MP2 in triple zeta, with its normal cut-offs, but for a tight one on pairs and looser ones on triples. The bases are jun-cc-pV(n+d)Z for H, B to F and Al to Cl, cc-pwCVnZ for the d block, and aug-cc-pwCVnZ less its highest diffuse shell for the heavier p block, with core potentials from Cu on. The d block's outer cores and the heavier p block's d shells are correlated, and other cores are frozen. On 14 small reactions of ours, the local approximation was 0.014 eV (0.6% of their mean size) from canonical CCSD(T) on average, and at most 0.04 eV (3%), and bound every complex a little too weakly.", "charges_and_bond_orders": "Charges, Wiberg's bond orders (both in intrinsic atomic orbitals) and frontier levels are ωB97M-V's in SMD. Atoms are numbered by their lines in that point's own structure, and angles are in degrees.", "free_energies": "A free energy adds to each method's energy the zero-point and thermal terms of a rigid rotor and harmonic oscillator, with Grimme's free-rotor entropy for soft modes, at 1 mol/L. Each state is the lowest arrangement that was found for it, with no symmetry number or entropy of conformers, so values are for one bond. Changes of conformer and of hydrogen bonds, the moves of protons away from an intermediate's centre or within the reactants' and products' complexes, and a metal's uptake of water are all taken to be fast.", "barriers_and_rates": "The barrier is the largest rise in free energy along the path, from the separate reactants, their complex, or any intermediate that is reached before that rise's top. B3LYP-D4, with estimated thermal terms, judges which minima off the path are so reached. But where such a minimum seemed deep enough to raise the barrier, and its way in lay within about 30 kJ/mol of that top, ωB97M-V at 25 °C settles it for all methods. Every method's barrier is along the path that is lowest by ωB97M-V, which needn't be its own lowest. Rates are Eyring's, with no tunnelling or recrossing. The continuum is that of pure water at 25 °C at every temperature, which is a rough stand-in for a hot or concentrated bath, and its own entropy is counted in the energy. Bringing molecules together costs a gas's entropy here, so a barrier from the separate reactants probably grows too fast with temperature, by roughly 15 kJ/mol in 100 K, and these rates give no reliable activation energy."}, "known_errors": "These calculations missed their check against measurements, in every method. On 31 measured rates of molecules in water, ωB97M-V's barriers are 13 kJ/mol (17%) off on average, which is over a hundredfold in rate. It orders 49 of 53 clearly different pairs of molecules' rates rightly, but its differences are about as far off as the measured ones are large. Against 19 etch rates of Si, Ge and their compounds, each taken as one site's barrier, it's 27 kJ/mol (30%) off, and orders only 16 of 21 clear pairs rightly, so it doesn't predict selectivities. Its 22 activation energies are 30 kJ/mol (51%) too low on average. No molecule tested an oxidation, fluoride's attack on Si, or any bond of Si or Ge but Si–O, and nothing tested HfO₂, ZrO₂, a low-k film or any III–V compound but AlN. For Si–Si and Si–H bonds, ωB97M-V's barriers are 4 kJ/mol (5%) off on average against five etch rates of silicon, in baths with no oxidant. In our oxidations by peroxides, ωB97M-V is on average 14 kJ/mol (about 12% of the barrier) above CCSD(T) at 100 highest saddles whose O–O is over 1.7 Å, by up to 49, but on average level with it at 292 shorter ones. So a barrier with a long O–O is probably too high, and its choice between two mechanisms with unlike O–O lengths is unreliable. The products' complex is the lowest oxidised form that was found, which may lie further steps beyond the last saddle. In our own tests, three new searches in place of the one, with an earlier and less thorough way of following them up, moved 102 barriers by 4 kJ/mol (6%) on average, 13 of them by over 10, and by at most 26. Converging and vibrating the structures again in a triple-zeta basis on every atom moved 21 smaller cases' barriers by 1.2 kJ/mol (1.4%) on average, and by at most 4. The forces leave out the grid's response. Adding it, on a finer grid, moved 34 structures' free energies by 0.3 kJ/mol on average (0.4% of a typical barrier), and by at most 3.", "separate_reactants": {"about": "The zero of every level is the cluster alone at 1 mol/L, and the etchant together with its waters at 1 mol/L, each in the continuum.", "cluster": {"centre": "Si2", "centre's_charge": 1.7, "centre's_neighbours": [{"atoms": "Si2–Si5", "group": "SiH₃, which leaves", "length_ang": 2.333, "bond_order": 0.93, "charge": 0.36}, {"atoms": "Si2–F1", "group": "F", "length_ang": 1.603, "bond_order": 0.65, "charge": -0.58, "hydrogen_bonds_accepted": 0, "angle_from_the_leaving_atom": 114}, {"atoms": "Si2–F3", "group": "F", "length_ang": 1.603, "bond_order": 0.65, "charge": -0.58, "hydrogen_bonds_accepted": 0, "angle_from_the_leaving_atom": 114}, {"atoms": "Si2–F4", "group": "F", "length_ang": 1.603, "bond_order": 0.65, "charge": -0.58, "hydrogen_bonds_accepted": 0, "angle_from_the_leaving_atom": 114}], "highest_filled_eV": -11.341, "lowest_empty_eV": 0.839}, "etchant_with_its_waters": {"molecules": "H₂O₂ + 3 H₂O", "highest_filled_eV": -10.452}}, "mechanism": "oxidation in several steps", "lowest_path_found": [{"point": "the reactants' complex", "molecules": "Si₂H₃F₃ + H₂O₂ + 3 H₂O", "free_energy_at_25_C_kJ_per_mol": {"ωB97M-V": 25.8, "PBE0-D3(BJ)": 29.8, "r²SCAN-D4": 23.6, "LC-ωPBE-D3(BJ)": 30.1, "CCSD(T)": 32.4, "ωB97M-V in C-PCM": 26.6}, "energy_without_thermal_terms_by_ωB97M-V_kJ_per_mol": -27.0, "centre": "Si2", "centre's_charge": 1.66, "centre's_neighbours": [{"atoms": "Si2–Si5", "group": "SiH₃, which leaves", "length_ang": 2.329, "bond_order": 0.93, "charge": 0.36}, {"atoms": "Si2–F1", "group": "F", "length_ang": 1.606, "bond_order": 0.64, "charge": -0.58, "hydrogen_bonds_accepted": 0, "angle_from_the_leaving_atom": 118}, {"atoms": "Si2–F3", "group": "F", "length_ang": 1.605, "bond_order": 0.64, "charge": -0.57, "hydrogen_bonds_accepted": 0, "angle_from_the_leaving_atom": 117}, {"atoms": "Si2–F4", "group": "F", "length_ang": 1.621, "bond_order": 0.61, "charge": -0.59, "hydrogen_bonds_accepted": 0, "angle_from_the_leaving_atom": 109}]}, {"point": "saddle 1", "what": "Between the two ends of its descents, Si2–O6 forms.", "unstable_mode_per_cm": "110i", "that_mode_mostly_changes": ["Si2–O6"], "free_energy_at_25_C_kJ_per_mol": {"ωB97M-V": 32.8, "PBE0-D3(BJ)": 35.2, "r²SCAN-D4": 27.5, "LC-ωPBE-D3(BJ)": 36.3, "CCSD(T)": 41.7, "ωB97M-V in C-PCM": 34.3}, "energy_without_thermal_terms_by_ωB97M-V_kJ_per_mol": -21.0, "centre": "Si2", "centre's_charge": 1.64, "centre's_neighbours": [{"atoms": "Si2–Si5", "group": "SiH₃, which leaves", "length_ang": 2.342, "bond_order": 0.92, "charge": 0.34}, {"atoms": "Si2–F1", "group": "F", "length_ang": 1.613, "bond_order": 0.63, "charge": -0.58, "hydrogen_bonds_accepted": 0, "angle_from_the_leaving_atom": 122}, {"atoms": "Si2–F3", "group": "F", "length_ang": 1.612, "bond_order": 0.63, "charge": -0.58, "hydrogen_bonds_accepted": 0, "angle_from_the_leaving_atom": 122}, {"atoms": "Si2–F4", "group": "F", "length_ang": 1.645, "bond_order": 0.57, "charge": -0.61, "hydrogen_bonds_accepted": 0, "angle_from_the_leaving_atom": 99}, {"atoms": "Si2–O6", "group": "OH(O)", "length_ang": 2.265, "bond_order": 0.22, "charge": -0.4, "hydrogen_bonds_accepted": 0, "angle_from_the_leaving_atom": 83}]}, {"point": "intermediate 1", "what": "an adduct", "molecules": "Si₂H₅O₂F₃ + 3 H₂O", "free_energy_at_25_C_kJ_per_mol": {"ωB97M-V": 32.0, "PBE0-D3(BJ)": 32.1, "r²SCAN-D4": 22.7, "LC-ωPBE-D3(BJ)": 33.8, "CCSD(T)": 40.0, "ωB97M-V in C-PCM": 32.8}, "energy_without_thermal_terms_by_ωB97M-V_kJ_per_mol": -22.2, "centre": "Si2", "centre's_charge": 1.65, "centre's_neighbours": [{"atoms": "Si2–Si5", "group": "SiH₃, which leaves", "length_ang": 2.348, "bond_order": 0.9, "charge": 0.32}, {"atoms": "Si2–F1", "group": "F", "length_ang": 1.622, "bond_order": 0.61, "charge": -0.59, "hydrogen_bonds_accepted": 0, "angle_from_the_leaving_atom": 123}, {"atoms": "Si2–F3", "group": "F", "length_ang": 1.626, "bond_order": 0.61, "charge": -0.59, "hydrogen_bonds_accepted": 0, "angle_from_the_leaving_atom": 124}, {"atoms": "Si2–F4", "group": "F", "length_ang": 1.669, "bond_order": 0.54, "charge": -0.62, "hydrogen_bonds_accepted": 0, "angle_from_the_leaving_atom": 93}, {"atoms": "Si2–O6", "group": "OH(O)", "length_ang": 1.993, "bond_order": 0.34, "charge": -0.4, "hydrogen_bonds_accepted": 0, "angle_from_the_leaving_atom": 87}]}, {"point": "saddle 2", "what": "Between the two ends of its descents, H14 moves from O6 to O8.", "unstable_mode_per_cm": "421i", "that_mode_mostly_changes": ["O6–H14", "O8–H14"], "free_energy_at_25_C_kJ_per_mol": {"ωB97M-V": 30.1, "PBE0-D3(BJ)": 28.1, "r²SCAN-D4": 17.3, "LC-ωPBE-D3(BJ)": 28.9, "CCSD(T)": 43.0, "ωB97M-V in C-PCM": 34.4}, "energy_without_thermal_terms_by_ωB97M-V_kJ_per_mol": -21.0, "note": "By ωB97M-V, with the thermal terms, it lies under a neighbouring minimum, and so is no barrier from that side.", "centre": "Si2", "centre's_charge": 1.64, "centre's_neighbours": [{"atoms": "Si2–Si5", "group": "SiH₃, which leaves", "length_ang": 2.347, "bond_order": 0.9, "charge": 0.31}, {"atoms": "Si2–F1", "group": "F", "length_ang": 1.637, "bond_order": 0.59, "charge": -0.59, "hydrogen_bonds_accepted": 0, "angle_from_the_leaving_atom": 127}, {"atoms": "Si2–F3", "group": "F", "length_ang": 1.683, "bond_order": 0.53, "charge": -0.63, "hydrogen_bonds_accepted": 0, "angle_from_the_leaving_atom": 94}, {"atoms": "Si2–F4", "group": "F", "length_ang": 1.638, "bond_order": 0.59, "charge": -0.6, "hydrogen_bonds_accepted": 0, "angle_from_the_leaving_atom": 121}, {"atoms": "Si2–O6", "group": "O(O)", "length_ang": 1.908, "bond_order": 0.4, "charge": -0.44, "hydrogen_bonds_accepted": 1, "angle_from_the_leaving_atom": 90}], "other_changing_bonds": [{"atoms": "O6–H14", "length_ang": 1.21, "bond_order": 0.41}, {"atoms": "O8–H14", "length_ang": 1.205, "bond_order": 0.42}], "other_imaginary_modes_counted_as_real_per_cm": ["30i"]}, {"point": "intermediate 2", "what": "an adduct", "molecules": "Si₂H₄O₂F₃⁻ + H₃O⁺ + 2 H₂O", "free_energy_at_25_C_kJ_per_mol": {"ωB97M-V": 28.9, "PBE0-D3(BJ)": 27.0, "r²SCAN-D4": 14.7, "LC-ωPBE-D3(BJ)": 30.1, "CCSD(T)": 41.0, "ωB97M-V in C-PCM": 40.5}, "energy_without_thermal_terms_by_ωB97M-V_kJ_per_mol": -25.1, "centre": "Si2", "centre's_charge": 1.65, "centre's_neighbours": [{"atoms": "Si2–Si5", "group": "SiH₃, which leaves", "length_ang": 2.36, "bond_order": 0.86, "charge": 0.28}, {"atoms": "Si2–F1", "group": "F", "length_ang": 1.7, "bond_order": 0.5, "charge": -0.64, "hydrogen_bonds_accepted": 0, "angle_from_the_leaving_atom": 88}, {"atoms": "Si2–F3", "group": "F", "length_ang": 1.638, "bond_order": 0.6, "charge": -0.6, "hydrogen_bonds_accepted": 0, "angle_from_the_leaving_atom": 125}, {"atoms": "Si2–F4", "group": "F", "length_ang": 1.654, "bond_order": 0.57, "charge": -0.59, "hydrogen_bonds_accepted": 1, "angle_from_the_leaving_atom": 125}, {"atoms": "Si2–O7", "group": "O(O)", "length_ang": 1.801, "bond_order": 0.51, "charge": -0.53, "hydrogen_bonds_accepted": 1, "angle_from_the_leaving_atom": 87}], "imaginary_modes_counted_as_real_per_cm": ["8i"]}, {"point": "saddle 3", "what": "Between the two ends of its descents, Si5–O7 forms, Si2–Si5 breaks, O6–O7 breaks and H19 moves from O9 to O6.", "unstable_mode_per_cm": "394i", "that_mode_mostly_changes": ["O6–O7", "Si5–O7"], "free_energy_at_25_C_kJ_per_mol": {"ωB97M-V": 63.0, "PBE0-D3(BJ)": 47.7, "r²SCAN-D4": 11.2, "LC-ωPBE-D3(BJ)": 80.8, "CCSD(T)": 65.4, "ωB97M-V in C-PCM": 73.1}, "energy_without_thermal_terms_by_ωB97M-V_kJ_per_mol": 6.0, "centre": "Si2", "centre's_charge": 1.75, "centre's_neighbours": [{"atoms": "Si2–Si5", "group": "SiH₃, which leaves", "length_ang": 2.443, "bond_order": 0.67, "charge": 0.3}, {"atoms": "Si2–F1", "group": "F", "length_ang": 1.649, "bond_order": 0.56, "charge": -0.59, "hydrogen_bonds_accepted": 1, "angle_from_the_leaving_atom": 95}, {"atoms": "Si2–F3", "group": "F", "length_ang": 1.642, "bond_order": 0.58, "charge": -0.6, "hydrogen_bonds_accepted": 0, "angle_from_the_leaving_atom": 93}, {"atoms": "Si2–F4", "group": "F", "length_ang": 1.667, "bond_order": 0.55, "charge": -0.59, "hydrogen_bonds_accepted": 1, "angle_from_the_leaving_atom": 169}, {"atoms": "Si2–O7", "group": "O(O)", "length_ang": 1.679, "bond_order": 0.71, "charge": -0.58, "hydrogen_bonds_accepted": 0, "angle_from_the_leaving_atom": 73}], "other_changing_bonds": [{"atoms": "Si5–O7", "length_ang": 2.539, "bond_order": 0.17}, {"atoms": "O6–O7", "length_ang": 1.624, "bond_order": 0.78}, {"atoms": "O6–H19", "length_ang": 1.538, "bond_order": 0.18}, {"atoms": "O9–H19", "length_ang": 1.03, "bond_order": 0.65}]}, {"point": "the products' complex", "molecules": "Si₂H₄O₂F₃⁻ + H₃O⁺ + 2 H₂O", "free_energy_at_25_C_kJ_per_mol": {"ωB97M-V": -521.9, "PBE0-D3(BJ)": -501.4, "r²SCAN-D4": -525.3, "LC-ωPBE-D3(BJ)": -515.2, "CCSD(T)": -518.6, "ωB97M-V in C-PCM": -516.1}, "energy_without_thermal_terms_by_ωB97M-V_kJ_per_mol": -590.6, "centre": "Si2", "centre's_charge": 2.0, "centre's_neighbours": [{"atoms": "Si2–Si5", "group": "SiH₃(O), which leaves", "length_ang": 3.043, "bond_order": 0, "charge": 1.03}, {"atoms": "Si2–F1", "group": "F", "length_ang": 1.64, "bond_order": 0.6, "charge": -0.6, "hydrogen_bonds_accepted": 0}, {"atoms": "Si2–F3", "group": "F", "length_ang": 1.715, "bond_order": 0.49, "charge": -0.64, "hydrogen_bonds_accepted": 0}, {"atoms": "Si2–F4", "group": "F", "length_ang": 1.685, "bond_order": 0.51, "charge": -0.65, "hydrogen_bonds_accepted": 0}, {"atoms": "Si2–O7", "group": "O(Si)", "length_ang": 1.674, "bond_order": 0.65, "charge": -1.01, "hydrogen_bonds_accepted": 1}, {"atoms": "Si2–O10", "group": "OH", "length_ang": 1.675, "bond_order": 0.68, "charge": -0.87, "hydrogen_bonds_accepted": 1}]}], "barrier": {"at_25_C_kJ_per_mol": {"ωB97M-V": 63.0, "PBE0-D3(BJ)": 47.7, "r²SCAN-D4": 27.5, "LC-ωPBE-D3(BJ)": 80.8, "CCSD(T)": 65.4, "ωB97M-V in C-PCM": 73.1}, "range_over_the_methods_kJ_per_mol": 53.3, "that_range_as_percent_of_ωB97M-V's_barrier": 85, "by_ωB97M-V_it_runs": "from the separate reactants to saddle 3", "its_parts_by_ωB97M-V_kJ_per_mol": {"energy_in_a_vacuum": -17.4, "the_continuum": 23.4, "zero_point_energy": 2.3, "thermal_enthalpy": -2.2, "minus_T_times_entropy": 57.0}, "the_same_rise_by_the_structures'_B3LYP-D4_kJ_per_mol": 44.9}, "rates": [{"celsius": 25, "barrier_by_ωB97M-V_kJ_per_mol": 63.0, "log10_of_the_rate_per_second_with_1_mol_per_L_of_etchant": {"ωB97M-V": 1.8, "PBE0-D3(BJ)": 4.4, "r²SCAN-D4": 8.0, "LC-ωPBE-D3(BJ)": -1.4, "CCSD(T)": 1.3, "ωB97M-V in C-PCM": 0.0}, "log10_of_the_dilute_rate_constant_from_the_separate_reactants_by_ωB97M-V_L_per_mol_s": 1.8}, {"celsius": 80, "barrier_by_ωB97M-V_kJ_per_mol": 73.9, "log10_of_the_rate_per_second_with_1_mol_per_L_of_etchant": {"ωB97M-V": 1.9, "PBE0-D3(BJ)": 4.2, "r²SCAN-D4": 7.4, "LC-ωPBE-D3(BJ)": -0.7, "CCSD(T)": 1.6, "ωB97M-V in C-PCM": 0.5}}], "other_minima": [{"point": "intermediate 3", "what": "an adduct", "molecules": "Si₂H₅OF₃ + H₂O₂ + 2 H₂O", "free_energy_at_25_C_kJ_per_mol": {"ωB97M-V": 27.0, "PBE0-D3(BJ)": 26.4, "r²SCAN-D4": 19.4, "LC-ωPBE-D3(BJ)": 24.4, "CCSD(T)": 38.9, "ωB97M-V in C-PCM": 33.2}, "energy_without_thermal_terms_by_ωB97M-V_kJ_per_mol": -28.5, "centre": "Si2", "centre's_charge": 1.65, "centre's_neighbours": [{"atoms": "Si2–Si5", "group": "SiH₃, which leaves", "length_ang": 2.343, "bond_order": 0.9, "charge": 0.3}, {"atoms": "Si2–F1", "group": "F", "length_ang": 1.639, "bond_order": 0.6, "charge": -0.6, "hydrogen_bonds_accepted": 0, "angle_from_the_leaving_atom": 122}, {"atoms": "Si2–F3", "group": "F", "length_ang": 1.741, "bond_order": 0.46, "charge": -0.62, "hydrogen_bonds_accepted": 1, "angle_from_the_leaving_atom": 89}, {"atoms": "Si2–F4", "group": "F", "length_ang": 1.693, "bond_order": 0.51, "charge": -0.65, "hydrogen_bonds_accepted": 0, "angle_from_the_leaving_atom": 95}, {"atoms": "Si2–O8", "group": "OH₂", "length_ang": 1.729, "bond_order": 0.58, "charge": -0.73, "hydrogen_bonds_accepted": 0, "angle_from_the_leaving_atom": 124}]}], "net_reaction": {"about": "That bond's reaction with the neutral reagent, between separate molecules in the continuum with no explicit water, each at 1 mol/L but for water, which is pure. The path's own products may differ from these, as by taking up water. Against eight measured equilibria, ωB97M-V's net reactions are 28 kJ/mol (109%) too favourable for the four in which HF replaces a borate's OH, and 6 (47%) off on average for the rest.", "smiles": "F[Si](F)(F)[SiH3] + OO >> F[Si](F)(F)O[SiH3] + O", "free_energy_at_25_C_kJ_per_mol": {"ωB97M-V": -533.8, "PBE0-D3(BJ)": -510.5, "r²SCAN-D4": -526.3, "LC-ωPBE-D3(BJ)": -523.2, "CCSD(T)": -548.0, "ωB97M-V in C-PCM": -536.7}, "energy_without_thermal_terms_by_ωB97M-V_kJ_per_mol": -551.9}, "other_saddles_or_held_points": {"about": "These are the structures' own B3LYP-D4 energies, with no thermal terms, above the reactants' complex. None is on the paths above.", "list": [{"between": ["the reactants' complex", "intermediate 3"], "is_a_saddle": true, "energy_kJ_per_mol": 8.3, "changing_bonds_ang": ["Si–O 2.24"]}, {"between": ["intermediate 3", "an adduct"], "is_a_saddle": true, "energy_kJ_per_mol": 41.4, "changing_bonds_ang": ["O–H 4.36"]}]}, "starts_in_the_search": 9225, "series": ["Si–SiH₃, with F or SiH₃ on the centre, in which what changes is the number of SiH₃ groups on the centre", "Si–SiH₃, with H or F on the centre, in which what changes is the number of F groups on the centre", "Si–SiH₃, with OH or F on the centre, in which what changes is the number of F groups on the centre", "MF₃–M′H₃, in which what changes is the elements M and M′", "SiF₃ bound to a larger piece of Si or SiGe, in which what changes is the group that leaves", "SiF₃ bound to a substituted Si, in which what changes is the group that leaves", "SiF₃ bound to a dopant, in which what changes is the group that leaves", "SiF₃–SiH₃ with each etchant"], "structures_ang": {"the separate cluster": ["F 1.771 1.424 -0.032", "Si 0.214 1.066 0.100", "F -0.516 1.972 -1.004", "F -0.239 1.682 1.509", "Si -0.243 -1.211 -0.113", "H 0.232 -1.633 -1.451", "H 0.488 -1.914 0.967", "H -1.707 -1.386 0.023"], "the reactants' complex": ["F 1.224 0.391 -1.049", "Si 2.105 -0.041 0.223", "F 1.764 -1.572 0.562", "F 3.575 -0.184 -0.444", "Si 2.241 1.451 2.006", "O -0.282 0.198 1.301", "O -1.023 -0.985 1.647", "O -1.912 1.478 -0.344", "O -1.023 -2.344 -0.663", "O -1.773 -0.337 -2.433", "H 3.619 2.000 2.047", "H 1.956 0.714 3.258", "H 1.273 2.549 1.788", "H -0.919 0.715 0.720", "H -0.989 -1.526 0.805", "H -2.827 1.535 -0.029", "H -1.944 0.877 -1.125", "H -0.125 -2.635 -0.883", "H -1.250 -1.673 -1.348", "H -1.111 -0.085 -3.098", "H -2.579 -0.526 -2.941"], "saddle 1": ["F 1.325 -0.990 -0.764", "Si 2.093 -0.337 0.495", "F 2.433 -1.477 1.583", "F 3.583 -0.247 -0.198", "Si 1.833 1.916 1.078", "O 0.058 -0.526 1.470", "O -0.575 -1.817 1.459", "O -1.711 1.117 0.546", "O -1.555 -2.211 -0.993", "O -1.538 0.342 -2.087", "H 3.168 2.421 1.484", "H 0.860 2.110 2.175", "H 1.379 2.630 -0.141", "H -0.670 0.118 1.155", "H -0.866 -1.947 0.506", "H -1.728 0.903 -0.418", "H -2.608 0.937 0.867", "H -1.007 -2.803 -1.531", "H -1.543 -1.349 -1.468", "H -2.230 0.592 -2.721", "H -0.703 0.619 -2.499"], "intermediate 1": ["F 2.499 -1.911 0.835", "Si 2.038 -0.529 1.547", "F 1.045 -0.808 2.805", "F 3.404 -0.410 2.498", "Si 2.388 1.580 0.575", "O 0.418 -0.668 0.394", "O -0.330 -1.898 0.488", "O -1.374 1.070 0.662", "O -1.392 -1.895 -1.928", "O -2.654 0.581 -1.705", "H 2.414 2.588 1.666", "H 1.373 1.967 -0.432", "H 3.726 1.534 -0.069", "H -0.312 0.073 0.547", "H -0.695 -1.964 -0.449", "H -1.965 0.866 1.404", "H -1.920 0.956 -0.156", "H -0.744 -1.871 -2.649", "H -1.838 -1.016 -1.950", "H -2.456 1.240 -2.390", "H -3.623 0.516 -1.693"], "saddle 2": ["F 1.347 -2.390 0.507", "Si -0.120 -1.908 -0.035", "F -0.872 -3.274 0.597", "F -0.873 -0.915 1.028", "Si -0.990 -2.225 -2.193", "O 0.876 -0.403 -0.654", "O 0.069 0.518 -1.402", "O 2.330 0.909 0.758", "O 0.698 2.363 2.152", "O -1.401 1.850 0.453", "H -1.257 -3.672 -2.410", "H -0.075 -1.757 -3.262", "H -2.288 -1.510 -2.322", "H 1.607 0.241 0.064", "H -1.975 2.560 0.123", "H 2.828 0.321 1.351", "H 1.744 1.498 1.346", "H 0.922 3.307 2.164", "H -0.114 2.290 1.595", "H -1.997 1.194 0.850", "H -0.460 1.004 -0.710"], "intermediate 2": ["F -1.545 -2.881 0.743", "Si -0.237 -1.799 0.847", "F 0.596 -2.833 1.806", "F -1.137 -0.778 1.787", "Si -0.162 -1.779 -1.512", "O 1.635 -0.239 2.135", "O 1.139 -0.638 0.819", "O 0.016 1.969 -2.470", "O -1.328 2.037 1.505", "O 0.729 1.770 -0.001", "H -0.019 -3.185 -1.979", "H -1.456 -1.261 -2.033", "H 0.932 -0.980 -2.120", "H 2.494 -0.697 2.163", "H 0.943 0.796 0.220", "H 0.523 1.351 -3.022", "H -0.911 1.704 -2.593", "H -1.403 1.102 1.776", "H -1.160 2.530 2.324", "H 0.440 1.827 -0.981", "H -0.088 1.982 0.585"], "saddle 3": ["F -0.464 -0.220 1.772", "Si -1.157 0.823 0.699", "F -2.145 1.855 1.509", "F 0.116 1.896 0.778", "Si -2.984 -0.688 0.112", "O 0.201 1.138 -1.823", "O -1.022 0.525 -0.948", "O 2.821 1.212 0.914", "O 2.126 -0.343 -1.010", "O 1.037 -2.265 0.327", "H -2.529 -1.997 -0.428", "H -3.971 -0.112 -0.840", "H -3.727 -0.981 1.376", "H -0.139 0.883 -2.700", "H 0.422 -2.810 -0.191", "H 3.426 1.931 0.674", "H 1.943 1.631 1.016", "H 1.696 -1.140 -0.532", "H 1.361 0.213 -1.418", "H 2.509 0.253 -0.268", "H 0.478 -1.806 0.980"], "the products' complex": ["F 1.907 -0.652 2.611", "Si 0.635 -0.500 1.587", "F -0.395 -0.317 2.947", "F 1.671 -0.713 0.275", "Si -0.723 2.220 1.705", "O -0.033 -0.519 -2.902", "O 0.239 1.035 1.049", "O 0.891 1.424 -1.596", "O -0.389 -2.530 -1.482", "O -0.224 -1.851 1.092", "H -0.219 2.644 3.031", "H -0.648 3.362 0.762", "H -2.131 1.772 1.815", "H -0.897 -0.269 -3.274", "H 0.711 1.291 -0.633", "H 0.453 2.256 -1.834", "H 0.329 0.297 -2.348", "H -0.176 -1.372 -2.274", "H 0.298 -3.192 -1.660", "H -0.990 -2.076 1.642", "H -0.310 -2.309 -0.512"], "intermediate 3": ["F -0.173 2.444 -0.210", "Si -0.900 0.976 -0.154", "F 0.204 0.403 -1.371", "F -1.881 1.464 1.137", "Si -2.682 0.405 -1.565", "O 2.813 1.033 -1.582", "O 3.459 -0.209 -1.257", "O -0.122 -0.130 0.923", "O 1.776 -1.668 0.380", "O -0.701 -0.519 3.378", "H -2.517 1.062 -2.890", "H -4.013 0.778 -1.020", "H -2.670 -1.067 -1.790", "H 1.854 0.808 -1.505", "H 3.618 -0.615 -2.130", "H -0.393 -0.244 1.908", "H -0.573 0.276 3.920", "H 1.469 -2.453 -0.103", "H 0.664 -0.775 0.658", "H 2.399 -1.208 -0.232", "H -1.633 -0.761 3.506"]}, "run_times": ["search by a learned potential (OrbMol-v2) plus a model of solvation, 2 runs (13 to 21 atoms): 121 to 1,216 s each on 16 vCPUs (AMD EPYC).", "convergence of saddles, with the descents to their ends, by B3LYP-D4 in C-PCM water, in PySCF, 6 runs (21 atoms): 375 to 1,820 s each on 8 vCPUs (AMD EPYC, Intel Xeon).", "relaxation of the lowest candidates by B3LYP-D4 in C-PCM water, in PySCF, 7 runs (21 atoms): 61 to 340 s each on 8 vCPUs (AMD EPYC).", "vibrations by B3LYP-D4 in C-PCM water, in PySCF, 8 runs (21 atoms): 394 to 523 s each on 16 vCPUs (AMD EPYC, Intel Xeon).", "search by a learned potential (OrbMol-v2) plus a model of solvation, 4 runs (3 to 9 atoms): 10 to 175 s each on 4 vCPUs (AMD EPYC).", "relaxation of the lowest candidates by B3LYP-D4 in C-PCM water, in PySCF, 5 runs (3 to 13 atoms): 17 to 142 s each on 4 vCPUs (AMD EPYC).", "vibrations by B3LYP-D4 in C-PCM water, in PySCF, 5 runs (3 to 13 atoms): 7 to 184 s each on 4 vCPUs (AMD EPYC, Intel Xeon).", "def2-TZVPD single points in PySCF, in four functionals in SMD water, and in ωB97M-V also in C-PCM and a vacuum, 13 runs (3 to 21 atoms): 18 to 1,311 s each on 4 vCPUs (AMD EPYC, Intel Xeon)."]}